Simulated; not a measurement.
{"formula": "CaNbF6", "space_group": "C2/m", "property": "band gap and magnetic moments under pressure", "method": {"name": "r²SCAN, from cells of slightly less and more volume with the shape and atoms relaxed, at 0 K", "program": "dft", "known_error": "In our tests of r²SCAN on nine mostly stiff crystals without moments, the gap's dE/d ln V was on average 1.0 eV from the measured one and its dE/dP 7 meV per GPa, though a soft crystal's error per GPa can be many times that, and those tests say nothing of a magnet's slopes."}, "notes": ["The remaining notes are on the crystal's structure and ground state.", "r²SCAN can choose the wrong magnetic order, or give one to a crystal that really has none."], "caution": "Some of these results are doubtful; see the notes after them.", "values": {"gap_slope_with_pressure_meV_per_GPa": null, "gap_slope_with_log_volume_eV": null, "least_direct_gap_slope_with_log_volume_eV": null, "log_moment_slope_with_log_volume": null, "hydrostatic_bulk_modulus_GPa": null}, "structure": {"cell": {"a": 10.017, "b": 6.092, "c": 5.872, "beta": 122.55}, "sites": [["Ca", "2a", 0, 0, 0], ["Nb", "2d", 0, 0.5, 0.5], ["F", "4i", 0.2665, 0, 0.2531], ["F", "8j", 0.0006, 0.2624, 0.7312]], "relaxed_in": "r²SCAN", "starting_structure": "a calculated one, made by putting other elements into a structure from the Materials Project or the Crystallography Open Database and relaxing it with the learned potential PET-OMat"}, "ground_state": {"method": "r²SCAN", "program": "dft", "energy_above_hull_meV_per_atom": 28, "band_gap_eV": 0.69, "magnetic_order": "ferromagnetic", "kind_of_order_is_decided_in_this_method": false}, "notes_on_the_results": {"notes": ["Under pressure the structure rearranges, with atoms moving by up to 0.25 Å, so the numbers that follow may be far off, and don't count as results. With 2% less and more volume (steps of 0.02 in ln V), and the shape and atoms relaxed, in the same magnetic order, the pressure changes by +0.08 and −1.20 GPa, which is a bulk modulus of 32.0 GPa. Each 1% of volume changes a by 0.61%, b by 0.13% and c by 0.39%, and the angles too. The r²SCAN gap changes by +8 meV when squeezed and by −3 meV when stretched, so dE/d ln V is −0.27 eV and dE/dP is 8.5 meV per GPa. The least direct gap changes by −54 meV when squeezed and by −11 meV when stretched. Those make no single slope. The squeezed side alone gives a dE/d ln V of 2.72 eV and the stretched side −0.55, and neither counts as a result. The integral of the spin density's size, which is 0.13 μB per atom, changes by −0.02% when squeezed and by +0.08% when stretched, so d ln m/d ln V is 0.02. The net moment doesn't change.", "Its elastic constants didn't settle whether the structure is mechanically stable, and these results are for it with its symmetry kept.", "The remaining notes are on the crystal's structure and ground state.", "The crystal's structure is within 0.1 Å of space group R-3m.", "The crystal's relaxation began in space group Fm-3m with 8 atoms in the primitive cell, and didn't keep that symmetry.", "The magnetic order is undecided, since the lowest states are too close to rank with confidence.", "The gap depends on the order: in r²SCAN and on the same k-points, another state, with opposed spins and no net moment, has a gap that is 0.07 eV wider.", "Without a U, the gap in r²SCAN of a compound with moments on an open d shell can be several times too narrow."]}, "run_times": {"this_property": ["r²SCAN relaxation in a fixed cell, 9 runs (32 atoms, 72 k-points, spin-polarised): from 34 s (1 step) to 2.0 min (4 steps) on 16 vCPUs (AMD EPYC), summing to 12 min.", "r²SCAN single point, 3 runs (8 atoms, 252 k-points, spin-polarised): 9 to 11 s each on 16 vCPUs (AMD EPYC), summing to 30 s.", "r²SCAN single point with band energies, 3 runs (8 atoms, 252 k-points, bands at 75 k-points, spin-polarised): 10 to 12 s each on 16 vCPUs (AMD EPYC), summing to 33 s.", "Together these used 3.4 vCPU-hours."]}}